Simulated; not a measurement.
{"material": "NbRh3", "structure_type": "space group Pm-3m", "space_group": "Pm-3m (221)", "method": "Plane-wave PAW DFT, on a perfect, fully ordered crystal. r²SCAN, PBEsol and RPBE each relaxed it at 0 K within its space group, and searched its primitive cell for a lower electronic or magnetic state. Each keeps its own lattice. The main method is r²SCAN, whose lattice and moments any further method takes, with no such search. Spin–orbit coupling is left out unless it's named. Each film or square line is a flawless single crystal at 295 K, with the bulk's bands, and with walls that are assumed to scatter every electron diffusely. Grain boundaries, liners, surface states and confinement are left out, so the narrowest widths only show that model's limit. It's solved in the relaxation-time approximation, in which each state takes the transport time of the nearest patch of the Fermi surface in the bulk's full Boltzmann solution for scattering by phonons. A mean is over 192 evenly spread orientations, as for long grains in series.", "lab_check": "This model passed its lab check on elemental metals' films. With diffuse faces the main method differed from 16 measured rises in resistivity of thin single-crystal films, of 6 elemental metals and nearly all from one laboratory, by 39% on average (12 too low), where our limit for passing is 50%, and gave about half of the one magnet's. It differed from 12 less certain values by a factor of 1.5 on average. An earlier study of this model missed a stricter limit on more films. Lines are unchecked. No compound has a firm check.", "conventional_cell_by_method": {"r²SCAN": {"a_A": 3.8667}, "PBEsol": {"a_A": 3.8455}, "RPBE": {"a_A": 3.9135}}, "primitive_cell_in_r²SCAN": {"vectors_A": [[3.8667, 0.0, 0.0], [0.0, 3.8667, 0.0], [0.0, 0.0, 3.8667]], "fractional_sites": [["Nb", 0.0, 0.0, 0.0], ["Rh", 0.0, 0.5, 0.5], ["Rh", 0.5, 0.0, 0.5], ["Rh", 0.5, 0.5, 0.0]]}, "largest_difference_from_a_fuller_solution_on_the_Cartesian_axes_at_5_to_20_nm_percent": {"r²SCAN": 0.3, "PBEsol": 0.3, "RPBE": 0.2, "r²SCAN with spin–orbit coupling": 0.3}, "widths_nm": [2, 3, 4, 5, 7, 10, 15, 20, 30, 50], "mean_resistivity_uohm_cm": {"r²SCAN": {"bulk": 8.46, "film": [28.9, 22.9, 19.7, 17.7, 15.3, 13.3, 11.7, 10.9, 10.1, 9.39], "line": [54.5, 39.6, 32.0, 27.5, 22.1, 18.1, 14.9, 13.2, 11.6, 10.3]}, "PBEsol": {"bulk": 8.01, "film": [27.8, 22.0, 18.9, 17.0, 14.6, 12.7, 11.2, 10.4, 9.57, 8.92], "line": [52.7, 38.2, 30.9, 26.4, 21.3, 17.3, 14.2, 12.6, 11.1, 9.79]}, "RPBE": {"bulk": 9.6, "film": [30.4, 24.3, 21.0, 18.9, 16.5, 14.5, 12.9, 12.0, 11.2, 10.5], "line": [55.7, 40.8, 33.2, 28.6, 23.3, 19.2, 16.0, 14.3, 12.7, 11.4]}, "r²SCAN with spin–orbit coupling": {"bulk": 8.59, "film": [29.2, 23.2, 20.0, 17.9, 15.5, 13.5, 11.9, 11.1, 10.2, 9.53], "line": [55.0, 40.0, 32.4, 27.7, 22.4, 18.3, 15.0, 13.4, 11.8, 10.4]}}, "least_and_most_of_the_orientations_tried_in_r²SCAN_uohm_cm": {"film": {"5 nm": [16.5, 18.3], "10 nm": [12.8, 13.6], "20 nm": [10.7, 11.0]}, "line": {"5 nm": [25.6, 28.3], "10 nm": [17.5, 18.4], "20 nm": [12.9, 13.4]}}, "by_top_face_in_r²SCAN_uohm_cm": {"(001), with the current along [100]": {"film": {"5 nm": 17.7, "10 nm": 13.2, "20 nm": 10.8}, "line": {"5 nm": 26.9, "10 nm": 17.7, "20 nm": 13.0}}, "(001), with the current at right angles to [100]": {"film": {"5 nm": 17.7, "10 nm": 13.2, "20 nm": 10.8}, "line": {"5 nm": 26.9, "10 nm": 17.7, "20 nm": 13.0}}, "(110), with the current along [001]": {"film": {"5 nm": 16.5, "10 nm": 12.8, "20 nm": 10.7}, "line": {"5 nm": 26.7, "10 nm": 17.6, "20 nm": 12.9}}, "(110), with the current at right angles to [001]": {"film": {"5 nm": 16.9, "10 nm": 13.2, "20 nm": 11.0}, "line": {"5 nm": 27.8, "10 nm": 18.3, "20 nm": 13.3}}, "(111), with the current along [10-1]": {"film": {"5 nm": 18.0, "10 nm": 13.5, "20 nm": 11.0}, "line": {"5 nm": 27.9, "10 nm": 18.3, "20 nm": 13.4}}, "(111), with the current at right angles to [10-1]": {"film": {"5 nm": 18.0, "10 nm": 13.5, "20 nm": 11.0}, "line": {"5 nm": 26.8, "10 nm": 17.9, "20 nm": 13.2}}}, "mean_resistivity_of_a_10_nm_line": {"range_across_methods_as_percent_of_their_mean": 10.0, "over_copper's_in_the_same_functional": {"r²SCAN": 2.23, "PBEsol": 2.16, "RPBE": 2.21, "r²SCAN with spin–orbit coupling": 2.25}}, "mean_resistivity_of_a_5_nm_line": {"range_across_methods_as_percent_of_their_mean": 7.9, "over_copper's_in_the_same_functional": {"r²SCAN": 1.89, "PBEsol": 1.84, "RPBE": 1.85, "r²SCAN with spin–orbit coupling": 1.91}}, "run_times": ["r²SCAN relaxation of the crystal, with a search for lower electronic states, in the DFT code (4 atoms): 76 s on 32 vCPUs (Intel Xeon).", "PBEsol relaxation of the crystal, with a search for lower electronic states, in the DFT code (4 atoms): 18 s on 32 vCPUs (Intel Xeon).", "RPBE relaxation of the crystal, with a search for lower electronic states, in the DFT code (4 atoms): 45 s on 32 vCPUs (Intel Xeon).", "r²SCAN phonons and phonon-limited resistivity, in the DFT code (4 atoms): 390 s on 32 vCPUs (AMD EPYC).", "PBEsol phonons and phonon-limited resistivity, in the DFT code (4 atoms): 152 s on 32 vCPUs (AMD EPYC).", "RPBE phonons and phonon-limited resistivity, in the DFT code (4 atoms): 233 s on 32 vCPUs (AMD EPYC).", "r²SCAN with spin–orbit coupling phonons and phonon-limited resistivity, in the DFT code (4 atoms): 1,349 s on 32 vCPUs (AMD EPYC)."]}